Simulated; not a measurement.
{"series": "RuAl(110) | about 3 O atoms per nm² | another conductor", "what_changes": "that conductor, and with it the match of the lattices", "about": "These values are gathered from the members' own records, and the series may have further members that aren't given here. A pair of members is compared in the methods that have both. The methods disagree on it if two put it in opposite orders, each by more than any stated margin, and it's otherwise too close to tell if one is within that margin. Signs are counted likewise. A percentage is null where the mean size is within the margin. Agreement between methods doesn't show that they're right.", "quantities": [{"quantity": "the specific resistance at 300 K, in fΩ m²", "methods_and_checks": ["Landauer transmission at zero bias between perfect leads, by plane-wave DFT, with every method on one structure. The value is 1/G − (1/G₁ + 1/G₂)/2, where G₁ and G₂ are the ballistic conductances of the two leads alone. A join with foreign atoms is in the lowest form that was found with the conductors' faces free to rearrange, and not as a process would leave it. Leads of one conductor are aligned or twinned, so their clean join has no ordinary grain boundary and little or no resistance, whereas two conductors' has its own. Its values can differ twofold between nearly tied forms, or between repeats. This method missed its lab check. On sharp joins of 27 pairs of elemental metals, the main method differed from the resistances measured in cold, mostly sputtered multilayers by a factor of 1.8 on average, with 16 too high, and several off by over threefold. A magnet counted by a quarter of the sum of its two spins' resistances. Without the 4 pairs that mix most in those samples the mean factor was 1.6. Where two pairs' measurements differ by over 75%, it ordered them rightly 83% of the time. Through a layer of h-BN it was many orders of magnitude under the one measurement, whose transferred sheet may not have been in clean contact. We found no usable measurement for a conducting liner, a residue or a compound's join."], "members": [{"member": "Ru(0001)", "note": "It has 3.1 per nm². 15:8 cells of Ru:RuAl, with their closest rows 0° apart and strains of up to 2.0%. From the bottom up, the repeat's layers of atoms around the O are 15 Ru / 15 Ru / 7 Al + 7 Ru + 3 O / 8 Al + 8 Ru, with 2.1, 2.2 and 2.2 Å between their mean heights. The plane there that the fewest bonds between the leads' atoms cross has 67% as many as in the lower crystal, counting a bond as fading from 2.72 to 3.04 Å. Other forms, in r²SCAN: 1.42 (0.06 J/m² higher) and 1.35 (0.06 J/m² higher).", "r²SCAN": 1.35, "PBEsol": 1.3, "LAK": 1.41}, {"member": "RuAl(110)", "note": "It has 3.2 per nm². From the bottom up, the repeat's layers of atoms around the O are 5 Al + 5 Ru / 5 Al + 5 Ru / 1 O / 5 Al + 5 Ru / 1 O / 5 Al + 5 Ru / 5 Al + 5 Ru, with 2.1, 1.1, 1.1, 1.1, 1.1 and 2.1 Å between their mean heights. The plane there that the fewest bonds between the leads' atoms cross has 91% as many as in the lower crystal, counting a bond as fading from 2.66 to 2.97 Å. Other forms, in r²SCAN: 0.503 (0.07 J/m² higher, and with moments of up to 0.2 μB) and 0.585 (0.08 J/m² higher).", "r²SCAN": 0.578, "PBEsol": 0.532, "LAK": 0.614}], "agreement": {"margin": 0.02, "all methods": {"on_each_member's_sign": {"agree": 2, "disagree": 0}, "on_each_pair's_order": {"agree": 1, "disagree": 0}}, "PBEsol against r²SCAN": {"on_each_member's_sign": {"agree": 2, "disagree": 0}, "on_each_pair's_order": {"agree": 1, "disagree": 0}, "mean_difference": -0.048, "mean_absolute_difference_as_percent_of_the_mean_size": 5.0, "mean_absolute_difference_in_changes_between_members_as_percent_of_their_mean_size": 0.5}, "LAK against r²SCAN": {"on_each_member's_sign": {"agree": 2, "disagree": 0}, "on_each_pair's_order": {"agree": 1, "disagree": 0}, "mean_difference": 0.048, "mean_absolute_difference_as_percent_of_the_mean_size": 5.0, "mean_absolute_difference_in_changes_between_members_as_percent_of_their_mean_size": 3.1}}}, {"quantity": "the least work of separation that was found, with the foreign atoms free to take either face, in J/m²", "methods_and_checks": ["Plane-wave DFT, at 0 K, with the other methods as single points. A join with foreign atoms is in the lowest form that was found with the conductors' faces free to rearrange, and not as a process would leave it. Leads of one conductor are aligned or twinned, so their clean join has no ordinary grain boundary and little or no resistance, whereas two conductors' has its own. Its values can differ twofold between nearly tied forms, or between repeats. The work of separation is the least that was found for a cut at the join, with the foreign atoms free to take any place on either face, so a fast crack may need more. The leads' atoms only relax after each such move, though that can rebuild a face. None comes from or goes to the bulk on parting, so the faces keep any vacancies of the join. Works of adhesion missed our lab check, on 12 similar pairs, nearly all with Cu. Clean cells at 0 K differed from the measurements, most of which were made hot, by 99% of their size on average (10 too high)."], "members": [{"member": "Ru(0001)", "note": "It has 3.1 per nm². 15:8 cells of Ru:RuAl, with their closest rows 0° apart and strains of up to 2.0%. From the bottom up, the repeat's layers of atoms around the O are 15 Ru / 15 Ru / 7 Al + 7 Ru + 3 O / 8 Al + 8 Ru, with 2.1, 2.2 and 2.2 Å between their mean heights. The plane there that the fewest bonds between the leads' atoms cross has 67% as many as in the lower crystal, counting a bond as fading from 2.72 to 3.04 Å. On parting, 1 Al of the leads moved by over 1 Å (up to 1.1), and the work includes whatever that rebuilding gains.", "r²SCAN": 3.49, "PBEsol": 3.66, "RPBE": 2.81}, {"member": "RuAl(110)", "note": "It has 3.2 per nm². From the bottom up, the repeat's layers of atoms around the O are 5 Al + 5 Ru / 5 Al + 5 Ru / 1 O / 5 Al + 5 Ru / 1 O / 5 Al + 5 Ru / 5 Al + 5 Ru, with 2.1, 1.1, 1.1, 1.1, 1.1 and 2.1 Å between their mean heights. The plane there that the fewest bonds between the leads' atoms cross has 91% as many as in the lower crystal, counting a bond as fading from 2.66 to 2.97 Å.", "r²SCAN": 3.74, "PBEsol": 3.9, "RPBE": 2.95}], "agreement": {"margin": 0.05, "all methods": {"on_each_member's_sign": {"agree": 2, "disagree": 0}, "on_each_pair's_order": {"agree": 1, "disagree": 0}}, "PBEsol against r²SCAN": {"on_each_member's_sign": {"agree": 2, "disagree": 0}, "on_each_pair's_order": {"agree": 1, "disagree": 0}, "mean_difference": 0.165, "mean_absolute_difference_as_percent_of_the_mean_size": 4.6, "mean_absolute_difference_in_changes_between_members_as_percent_of_their_mean_size": 4.0}, "RPBE against r²SCAN": {"on_each_member's_sign": {"agree": 2, "disagree": 0}, "on_each_pair's_order": {"agree": 1, "disagree": 0}, "mean_difference": -0.735, "mean_absolute_difference_as_percent_of_the_mean_size": 20.3, "mean_absolute_difference_in_changes_between_members_as_percent_of_their_mean_size": 44.0}}}]}